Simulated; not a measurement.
{"step": "NH2* → NH* + H*", "covered_by": "NH*, 14 in the cell, or 12.5 a nm²", "face": "Mo(110)", "about": "Part of a network of reactions for the thermal atomic layer deposition of Mo on itself. The slab was cut from the crystal at rev-vdW-DF2's lattice (a = 3.149 Å), and is 6.7 Å thick, with its lowest 50% of atoms held. In rev-vdW-DF2's tests of this slab with Cl, CO and an adatom, a finer k-mesh than the energies' moved an energy of adsorption by up to 0.03 eV (1.5%), a wider cell (where the site was the same) by 0.02 eV (0.8%), and more held layers by 0.02 eV (0.9%), where the percentages are of those energies' mean size. ", "method": "Plane-wave PAW DFT in our DFT code. rev-vdW-DF2 made the structures and vibrations, from starts that learned potentials proposed, and r²SCAN+rVV10, optB88-vdW and RPBE are single points on those structures. optB88-vdW is close kin to rev-vdW-DF2, so their agreement shows little. RPBE has no dispersion, so it binds large fragments too weakly, to the slab and to each other. A star marks what is adsorbed. Energies are electronic, with no zero-point energy unless they say so. PET-MAD ran with D3 dispersion. The slab is Mo64, with its lowest 32 atoms held, in a cell of 1.12 nm² by 22.5 Å, with a dipole correction. Its k-mesh is 2×2 shifted for structures and 3×3 for energies, which are extrapolated from a Gaussian smearing of 0.2 eV. Each energy had a search for lower electronic states. rev-vdW-DF2's also tested for a magnet, and the other methods have spin only where it found one. In a bond or a structure the slab's atoms are marked (s) and the layer's (l), and z is from the slab's highest atom under the layer alone. Atoms count as bonded within 1.22 times the sum of their covalent radii plus 0.1 Å, and hollows of different stacking aren't told apart. Wavenumbers are with the slab held still, so by the reduced mass the stretch of a bond to one of its atoms is too low, by up to about half where that atom is much the lighter. The layer is held still too, so the stretch of a heavy atom's bond to one of its light atoms can be several times too low. The layer's copies are spectators, and whatever the equation names is added to them. Every structure has that same count, which stay whole on the slab but are arranged anew, and its energy is taken against the layer alone, as its own search arranged it, which needn't be the lowest way. What is added can squeeze the spectators into the rest of a small cell, which can cost more than on a wide face at this coverage. Only a metal atom that is added, bare or in a complex, may bond to spectators, and not if one of its ligands is their like. Any other bond to one counts as another species, and so as another step. Whether such a layer would form, or last at a process's temperature, isn't tested here. Each reactant and product is at its lowest found, in a cell of its own with the whole layer.", "the_layer_alone_in_rev-vdW-DF2": {"copies_by_their_bonds": {"N to 3 Mo": 10, "N to 4 Mo": 4}}, "search": "The learned potential PET-MAD began 18 scans and 40 guesses with the bonds half made, tried tops in 64 further arrangements of the spectators, and refined the lowest. DFT tried 3 of its lowest paths, and a lower one may exist. Moves between sites, of the spectators too, are taken to be faster than the step.", "known_errors": ["Against 15 barriers of small molecules on Ru, Rh, Ir and NiAl, derived from measurements (three are those of functionals that match molecular beams, one of them RPBE), the mean absolute error was 0.41 eV (46% of the mean size) in rev-vdW-DF2, 0.50 (55%) in r²SCAN+rVV10, 0.35 (39%) in optB88-vdW and 0.16 (18%) in RPBE. On average rev-vdW-DF2 put the 7 from the gas 0.56 eV (77%) too low, the 5 splittings on the surface 0.29 eV (31%) too low and the 3 recombinations 0.28 eV (22%) too high. In rev-vdW-DF2, 29 differences between them of over 0.2 eV (0.87 on average) were 58% off, and 86% had the right sign. So rev-vdW-DF2 missed our pass mark (0.2 eV and 25%, with differences under 50% off and 85% right in sign). RPBE met it. Trends between faces are barely tested. No measured case had a halogen, a precursor or a large ligand, or was on Mo or a silicide.", "That check is of clean faces. Among spectators only two values were checked, water's binding among O on Ru and CO's barrier to burning among O on Rh (with 0.44 of a layer, against the measured 0.5), and the mean absolute error was 0.18 eV (20% of the mean size) in rev-vdW-DF2, 0.33 (37%) in r²SCAN+rVV10, 0.18 (21%) in optB88-vdW and 0.27 (30%) in RPBE. These are too few for a pass.", "A lower arrangement may exist. A fragment that is no step's reactant has seldom had such a start.", "Of 161 random states and tops on covered faces, a search twice as long from another seed found one lower by over 0.1 eV for 29 (18%), by 1.12 eV at most, and only a higher one for 25. It found one for 1 of the 2 that had none.", "In 14 random cases with no spin in the narrower cells, VASP's r²SCAN+rVV10 gave the saddles' heights over their two ends within 0.008 eV of this program's on average (1.0% of their mean size), and 0.04 eV at worst."], "outcome": "The top is a saddle that was converged on DFT's forces, with a negative curvature along its mode. DFT relaxations from its two sides gave the structures before and after it. Those could stop at 0.05 eV/Å, so either may be a shelf and no true minimum.", "top_above_the_reactants_eV": {"covered": {"rev-vdW-DF2": 1.04, "r²SCAN+rVV10": 1.09, "optB88-vdW": 1.13, "RPBE": 1.17, "range": "0.13 eV, 12% of their mean size (0.09 eV without RPBE)"}, "clean": {"rev-vdW-DF2": 0.52, "r²SCAN+rVV10": 0.5, "optB88-vdW": 0.59, "RPBE": 0.62}}, "top_above_the_products_eV": {"covered": {"rev-vdW-DF2": 1.39, "r²SCAN+rVV10": 1.47, "optB88-vdW": 1.43, "RPBE": 1.36, "range": "0.11 eV, 8% of their mean size (0.08 eV without RPBE)"}, "clean": {"rev-vdW-DF2": 1.43, "r²SCAN+rVV10": 1.53, "optB88-vdW": 1.48, "RPBE": 1.43}}, "reaction_energy_eV": {"covered": {"rev-vdW-DF2": -0.35, "r²SCAN+rVV10": -0.37, "optB88-vdW": -0.3, "RPBE": -0.19, "range": "0.18 eV, 60% of their mean size (0.07 eV without RPBE)", "signs": "agree"}, "clean": {"rev-vdW-DF2": -0.92, "r²SCAN+rVV10": -1.03, "optB88-vdW": -0.89, "RPBE": -0.81}}, "rise_of_the_top_from_the_clean_face_eV": {"rev-vdW-DF2": 1.15, "r²SCAN+rVV10": 1.22, "optB88-vdW": 1.18, "RPBE": 1.36, "range": "0.21 eV, 17% of their mean size (0.07 eV without RPBE)", "signs": "agree"}, "rates": {"about": "By transition-state theory, at kT/h over the highest in free energy of the top and the two sides, with no tunnelling, diffusion or count of equivalent paths. Where two fragments meet, a constant is per site, and is to be multiplied by both coverages. The adsorbate's atoms vibrate harmonically on a rigid slab, with imaginary modes and those under 50 cm⁻¹ raised to that, which understates the entropy of what is loosely bound. They leave out the layer's own vibrations and the entropy of its arrangements.", "°C": [200, 300, 400], "forward": {"rev-vdW-DF2_zero_point_change_to_the_top_eV": -0.19, "rev-vdW-DF2_prefactor_over_the_top_at_300_°C_per_s": "7.9e+12", "log10_rate_constant_per_s": {"rev-vdW-DF2": [3.7, 5.4, 6.6], "r²SCAN+rVV10": [3.2, 4.9, 6.2], "optB88-vdW": [2.8, 4.6, 5.9], "RPBE": [2.3, 4.2, 5.6], "range": [1.4, 1.2, 1.0], "range_without_RPBE": [0.9, 0.8, 0.7]}}, "backward": {"rev-vdW-DF2_zero_point_change_to_the_top_eV": -0.06, "rev-vdW-DF2_prefactor_over_the_top_at_300_°C_per_s": "1.4e+13", "log10_rate_constant_per_s": {"rev-vdW-DF2": [-1.1, 1.4, 3.2], "r²SCAN+rVV10": [-1.9, 0.8, 2.7], "optB88-vdW": [-1.6, 1.1, 2.9], "RPBE": [-0.8, 1.7, 3.4], "range": [1.1, 0.9, 0.7], "range_without_RPBE": [0.8, 0.6, 0.5]}}}, "in_rev-vdW-DF2": {"apart": {"NH2*": "N to 2 Mo", "H*": "H to 3 Mo", "NH*": "N to 4 Mo"}, "along_the_path": {"before": {"eV_against_the_top_on_the_structures_mesh": -0.7, "parting_N1–H3_Å": 1.03, "bonded": "N to 2 Mo"}, "top": {"eV_against_the_top_on_the_structures_mesh": 0.0, "parting_N1–H3_Å": 1.37, "bonded": "N to 3 Mo; H to 1 Mo"}, "after": {"eV_against_the_top_on_the_structures_mesh": -1.34, "parting_N1–H3_Å": 2.74, "bonded": "N to 3 Mo; H to 3 Mo"}}, "at_the_top": {"bonds_to_the_slab_Å": {"N1–Mo(s)": [2.1, 2.13, 2.18], "H3–Mo(s)": [1.85]}, "own_bonds_Å": {"N1–H2": 1.03}, "bader_charge_e": -0.77, "bader_charges_e": {"N1": -1.13, "H2": 0.33, "H3": 0.03}, "work_function_eV": {"the_layer_alone": 2.8, "with_it": 2.69}, "wavenumbers_cm-1": "1311i 350 483 518 563 672 924 1581 3266", "to_the_nearest_spectators_Å": ["N1–N(l) 2.61", "N1–N(l) 2.71", "N1–N(l) 2.80"], "structure_Å": "N1 0.00 0.00 1.20; H2 -0.09 -0.17 2.22; H3 -0.60 1.23 1.22; Mo(s) -1.40 -0.67 -0.21; Mo(s) 1.46 -0.97 -0.01; Mo(s) 0.57 1.60 -0.17; N(l) 2.44 0.79 0.74; N(l) -2.68 0.31 1.02; N(l) 0.96 -2.63 1.13"}}, "run_times": ["a search for a fragment's layers with the learned potential PET-MAD (100 atoms): 1,037 s on 16 vCPUs (AMD EPYC).", "anneals by molecular dynamics, and relaxations with a learned potential, and not DFT (92 atoms): 89 s on one shared H100.", "relaxations with a learned potential, and not DFT (92 atoms): 1 s on one shared H100.", "rev-vdW-DF2 relaxation of a slab in our DFT code, 4 runs (92 atoms): 44 to 56 s each on 16 vCPUs (AMD EPYC).", "rev-vdW-DF2 single point on a slab in our DFT code, with a search for lower electronic states, 3 runs (92 to 95 atoms): 23 to 538 s each on 16 vCPUs (AMD EPYC).", "a search for a fragment's poses with the learned potential PET-MAD (67 atoms): 61 s on 16 vCPUs (AMD EPYC).", "a search for a step's saddles with the learned potential PET-MAD, 2 runs (67 to 95 atoms): 355 to 739 s each on 16 vCPUs (AMD EPYC).", "a search for a fragment's poses among spectators with the learned potential PET-MAD (95 atoms): 232 s on 16 vCPUs (AMD EPYC).", "rev-vdW-DF2 search for a saddle and its ends in our DFT code, with the learned potential PET-MAD choosing the steps (95 atoms): 759 s on 16 vCPUs (AMD EPYC).", "r²SCAN+rVV10 single point on a slab in our DFT code, with a search for lower electronic states, 2 runs (92 to 95 atoms): 138 to 180 s each on 16 vCPUs (AMD EPYC).", "optB88-vdW single point on a slab in our DFT code, with a search for lower electronic states, 2 runs (92 to 95 atoms): 47 to 90 s each on 16 vCPUs (AMD EPYC).", "RPBE single point on a slab in our DFT code, with a search for lower electronic states, 2 runs (92 to 95 atoms): 36 to 65 s each on 16 vCPUs (AMD EPYC).", "rev-vdW-DF2 force constants of an adsorbate by finite differences in our DFT code (95 atoms): 385 s on 16 vCPUs (AMD EPYC)."]}